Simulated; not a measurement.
{"formula": "Bi2NiCoO6", "space_group": "P2_1/c", "property": "plasma frequency and Fermi velocity", "method": {"name": "r²SCAN+U (U = 2.4 eV on Ni and 2.3 eV on Co)", "program": "The DFT code and BoltzTraP2 26.3.1", "known_error": "In our tests on 28 metals, its plasma frequencies missed the measured ones by 13% in the median and were mostly too high, most of all in the magnets Fe and FeSn, at 1.7 and 2.6 times the measured."}, "notes": ["BoltzTraP2 interpolated the bands from 5112 irreducible k-points. The sums over the Fermi surface are at 300 K, without spin–orbit coupling. The plasma frequency is Drude's, unscreened. All electrons are taken to have one mean free path λ, which isn't calculated. Correlations that make electrons heavier are left out.", "These figures depend on the U, and this method can leave a real Mott insulator metallic.", "These are the figures of the magnetic order that is given, and can change much with that order.", "The remaining notes are on the crystal's structure and ground state.", "r²SCAN+U can choose the wrong magnetic order, or give one to a crystal that really has none."], "caution": "The crystal's structure or ground state is in some doubt; see the notes after the results.", "structure": {"cell": {"a": 5.3, "b": 5.612, "c": 9.226, "beta": 124.72}, "sites": [["Bi", "4e", 0.2361, 0.0607, 0.7473], ["Ni", "2a", 0, 0, 0], ["Co", "2d", 0.5, 0, 0.5], ["O", "4e", 0.1561, 0.1846, 0.4573], ["O", "4e", 0.2672, 0.7078, 0.45], ["O", "4e", 0.3592, 0.0349, 0.2583]], "relaxed_in": "r²SCAN+U (U = 2.4 eV on Ni and 2.3 eV on Co)", "starting_structure": "a calculated one from the Alexandria database"}, "values": {"plasma_frequency_eV": 1.6, "rms_fermi_velocity_1e5_m_per_s": 1.74, "resistivity_times_mean_free_path_1e-16_ohm_m2": 35.4, "lowest_plasma_frequency_eV": 1.32, "highest_plasma_frequency_eV": 2.0, "resistivity_times_mean_free_path_along_best_axis_1e-16_ohm_m2": 24.6, "resistivity_times_mean_free_path_along_worst_axis_1e-16_ohm_m2": 49.4, "spin_polarisation_of_current_percent": 25}, "ground_state": {"method": "r²SCAN+U", "program": "dft", "energy_above_hull_meV_per_atom": 61, "magnetic_order": "ferromagnetic"}, "notes_on_the_results": {"notes": ["The plasma frequency is 2.00 eV at 4° from the normal to the ab plane, 1.41 along b and 1.32 at 4° from a, with a root mean square of 1.60.", "The resistivity times λ is 24.6 × 10⁻¹⁶ Ω m² at 5° from the normal to the ab plane, 42.0 along b and 49.4 at 5° from a, with a harmonic mean of 35.4.", "The mean plasma frequency is 1.27 eV for the majority spin and 0.98 eV for the minority spin, which add in squares. In these sums the two spins have 0.24 and 0.13 states per eV and atom, with root-mean-square velocities of 1.69 and 1.82 × 10⁵ m/s. With one relaxation time, the current's spin polarisation is 25%, in favour of the majority spin.", "The remaining notes are on the crystal's structure and ground state.", "The crystal comes out as a metal with its U, which suits insulators: a U favours moments, and an order of charges or orbitals that would open a gap can be missed."]}, "run_times": {"this_property": ["r²SCAN+U single point with band energies, 24 runs (20 atoms, 420 k-points, spin-polarised): from 55 s (bands at 100 k-points) to 1.9 min (bands at 464 k-points) on 16 vCPUs (AMD EPYC), summing to 33 min.", "BoltzTraP2, band interpolation and Boltzmann transport, 4 runs (20 atoms, 8 bands): from 3 s (100 irreducible k-points) to 22 s (1,888 irreducible k-points) on 4 vCPUs (AMD EPYC), summing to 34 s.", "BoltzTraP2, band interpolation and Boltzmann transport (20 atoms, 8 bands, 5,112 irreducible k-points): 78 s on 32 vCPUs (AMD EPYC).", "Together these used 9.5 vCPU-hours."]}}